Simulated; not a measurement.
{"formula": "SnVBr4", "space_group": "P2/m", "property": "electric field gradients and quadrupole couplings", "method": {"name": "r²SCAN+U+rVV10 (U = 1 eV on V)", "program": "dft", "known_error": "In our tests on 74 crystals, none a known magnet or with a U, 83 quadrupole couplings lay typically 10% from the measured ones, but small ones can be far off, and in four salts with nearly degenerate d orbitals Fe's Mössbauer splittings were mostly 1.6 to 3 times too large."}, "notes": ["The gradients are for atoms at rest. Vzz is the tensor's principal value of largest size. A coupling is the size of eQVzz/h, for the isotope's tabulated quadrupole moment Q (Stone, IAEA, INDC(NDS)-0833, 2021). A site's number counts its element's sites in the structure's order.", "Spin–orbit coupling is left out, which can move the gradients at and beside Sn. In our tests it moved some heavy elements' by next to nothing, and Bi's in Bi₂Se₃ by over half.", "The gradients are those of the magnetic state, whose order, uneven filling of the orbitals or slight distortion can give a site a gradient or an asymmetry that the structure's symmetry forbids. Where it makes a site's atoms differ, the largest is given. An NQR line leaves out the hyperfine field of that order, which would split it.", "The remaining notes are on the crystal's structure and ground state.", "In our tests on five chlorides and bromides, the gap in r²SCAN with a U was up to 1.5 eV too narrow.", "r²SCAN+U+rVV10 can choose the wrong magnetic order, or give one to a crystal that really has none."], "caution": "The crystal's structure or ground state is in some doubt; see the notes after the results.", "values": {"sites": {"Sn": {"Vzz_1e21_V_per_m2": -3.42, "asymmetry": 0.74}, "V": {"Vzz_1e21_V_per_m2": 0.43, "asymmetry": 0.23, "isotope": "51V", "quadrupole_coupling_size_MHz": 0.537, "highest_NQR_line_MHz": 0.114}, "Br1": {"Vzz_1e21_V_per_m2": -6.55, "asymmetry": 0.58, "Vzz_axis": "along a", "isotope": "79Br", "quadrupole_coupling_size_MHz": 48.9, "highest_NQR_line_MHz": 25.8}, "Br2": {"Vzz_1e21_V_per_m2": 5.43, "asymmetry": 0.63, "Vzz_axis": "at 57° to its shortest bond (to V)", "isotope": "79Br", "quadrupole_coupling_size_MHz": 40.5, "highest_NQR_line_MHz": 21.6}}}, "structure": {"cell": {"a": 6.217, "b": 3.975, "c": 7.21, "beta": 91.92}, "sites": [["Sn", "1a", 0, 0, 0], ["V", "1f", 0, 0.5, 0.5], ["Br", "2m", 0.2377, 0, 0.3632], ["Br", "2n", 0.2632, 0.5, 0.8022]], "relaxed_in": "r²SCAN+U+rVV10 (U = 1 eV on V)", "starting_structure": "a calculated one from the Open Quantum Materials Database"}, "ground_state": {"method": "r²SCAN+U+rVV10", "program": "dft", "energy_above_hull_meV_per_atom": 53, "magnetic_order": "ferromagnetic", "kind_of_order_is_decided_in_this_method": false}, "notes_on_the_results": {"notes": ["By Löwdin's projections, Br1's p orbital along the axis of Vzz holds 1.85 electrons, and the two across it 1.79 each on average; Br2's p orbital along the axis of Vzz holds 1.75 electrons, and the two across it 1.81 each on average. These counts move charge from anions to cations, so they compare only between sites with like neighbours, and to about 0.03 electron. In our tests an imbalance of under 0.2 electron followed the gradient poorly.", "The remaining notes are on the crystal's structure and ground state.", "The magnetic order is undecided, since the lowest states are too close to rank with confidence.", "The gap depends on the order: in r²SCAN+U+rVV10 and on the same k-points, another state, with opposed spins and no net moment, has a gap that is 0.18 eV wider."]}, "run_times": {"this_property": ["r²SCAN+U+rVV10 single point with electric field gradients (6 atoms, 224 k-points, spin-polarised): 18 s on 16 vCPUs (Intel Xeon).", "r²SCAN+U+rVV10 single point (6 atoms, 224 k-points, spin-polarised): 21 s on 16 vCPUs (Intel Xeon).", "Together these used 10 vCPU-minutes."]}}